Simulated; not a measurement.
{"material": "amorphous As₂₃Se₆₁Te₁₆", "family": "selector and phase-change alloys", "design": {"base": "Se", "second": "Te", "second_percent": 16, "third": "As", "third_percent": 23, "fourth": null, "fourth_percent": 0}, "nominal_atomic_percent": {"As": 23.0, "Se": 61.0, "Te": 16.0}, "method": "A learned potential (a NEP) cooled 6 melts of about 100 atoms (starting temperature 1200 K) at 0.7 K/ps, under 0.3 GPa, and another, PET-MAD, annealed them. r²SCAN+rVV10 then relaxed each glass's atoms and volume at 0 K. The melts were cooled under a load, which was chosen to bring six trial glasses near their measured densities. So fast a quench leaves more disorder than a real glass has, and the composition may really crystallise or unmix. VASP then calculated the cells in r²SCAN+rVV10 at one k-point, without spin. A cell counts as relaxed if no force is over 0.15 eV/Å. A learned potential proposes how the ions follow a strain or a field, and directions in which it slides are pinned. That can leave one cell's modulus a fifth too high. The moduli are Voigt's averages, an upper bound. Neighbours are counted within 0.4 Å of the sum of their covalent radii but not across four-membered rings, and their means are over the atoms. The mean bond length averages each kind of bond's median. The formation energy is from the elements' crystals and molecules, whose runs had their own cutoff and k-meshes, with no correction. The electrons' responses are plain r²SCAN's. The spectrum is of independent electrons on a finer mesh, with the empty bands raised by HSE06's shift. Tauc's line is fitted where α is 100,000 to 400,000 per cm. The index is at 1550 nm, from that spectrum alone. The index leaves out the defects' absorption, below the Tauc gap or under 0.25 eV in r²SCAN. A nearly gapless cell's index can be a fifth from the others'.", "check_against_measurements": {"summary": "Against measurements on chalcogenide films and glasses, this method's mean error, and its root-mean-square error in a change, were: density 3% low and 4% (32 cases, and 1 with no value); Young's modulus 14% low and 20% (32 cases); index 7% high and 11% (18 cases); dielectric constant κ 4% high and 24% (8 cases, and 2 with no value); Tauc gap 22% low and 29% (27 cases). Over amorphous materials of all sorts, they were 1% high and 2% for 50 bond lengths, and 1% high and 13% for 53 coordination numbers. Between like materials the Tauc gap did no better than predicting no change. There were too few cases to judge dielectric constant κ. No formation energy or thermal conductivity was compared.", "properties": {"density": {"bar": "met", "least_change_taken_as_resolved": "10%"}, "Young's modulus": {"bar": "missed, with an error in a change of 20%, against a bar of 13% and 44% for predicting no change", "least_change_taken_as_resolved": "22%"}, "refractive index": {"bar": "missed, with an error in a change of 11%, against a bar of 3.5% and 22% for predicting no change", "least_change_taken_as_resolved": "13%"}, "mean bond length": {"bar": "missed, with an error in a change of 2.7% among films, against a bar of 2% and 22% for predicting no change", "least_change_taken_as_resolved": "4%"}, "mean coordination number": {"bar": "missed, with an error in a change of 13% (15% among films), against a bar of 10% and 69% for predicting no change", "least_change_taken_as_resolved": "17%"}}, "failed": {"Tauc gap, between like materials": "an error in a change of 29%, against a bar of 9% and 24% for predicting no change"}}, "remarks": ["Tauc's line is fitted to the cells' mean r²SCAN spectrum of independent electrons, raised by that much, where α is 100,000 to 400,000 cm⁻¹."], "density_g_per_cm3": {"mean": 4.641, "standard_error": 0.019, "cells": 6}, "youngs_modulus_gpa": {"mean": 15.022, "standard_error": 0.499, "cells": 6}, "refractive_index": {"mean": 3.063, "standard_error": 0.034, "cells": 4}, "static_dielectric_constant": {"mean": 13.751, "standard_error": 1.323, "cells": 3}, "tauc_gap_ev": {"mean": 1.251, "standard_error": 0.06, "cells": 4}, "mean_coordination": {"mean": 2.26, "standard_error": 0.009, "cells": 6}, "mean_bond_length_angstrom": {"mean": 2.469, "standard_error": 0.004, "cells": 6}, "formation_energy_ev_per_atom": {"mean": 0.022, "standard_error": 0.002, "cells": 6}, "reuss_lower_bound_on_youngs_modulus_gpa": 12.902, "neighbours": {"As": {"Se": {"number": 2.92, "median_distance_angstrom": 2.428}, "Te": {"number": 0.087, "median_distance_angstrom": 2.663}}, "Se": {"As": {"number": 1.101, "median_distance_angstrom": 2.428}, "Se": {"number": 0.486, "median_distance_angstrom": 2.358}, "Te": {"number": 0.413, "median_distance_angstrom": 2.58}}, "Te": {"As": {"number": 0.125, "median_distance_angstrom": 2.663}, "Se": {"number": 1.573, "median_distance_angstrom": 2.58}, "Te": {"number": 0.479, "median_distance_angstrom": 2.773}}}, "spectrum": {"note": "Near and below the gap it includes the defect states that so fast a quench leaves.", "photon_energy_ev": [0.3, 0.8, 1.3, 1.8, 2.3, 2.8, 3.3, 3.8, 4.3], "epsilon_2": [0.0, 1.456, 0.553, 2.975, 6.757, 9.449, 10.265, 10.336, 9.862]}, "notes_on_the_results": {"remarks": ["Cell 2 gave no response to a field. Its gap in r²SCAN is under 0.25 eV, which is too narrow for a finite field.", "HSE06's highest filled and lowest empty levels at Γ, which may be a defect's, lie 1.24, 0.48, 1.49, 1.27 eV apart in the cells. It puts the six levels on each side of the gap 0.47 eV further apart, on average, than r²SCAN does.", "The cells' own indices are 3.048, 3.064, 2.987, 3.153, and those cells' mean density is 4.640 g/cm³."]}, "run_times": ["melt and quench on a learned NEP in LAMMPS, and an anneal on PET-MAD-S 1.6, 6 runs (98 to 102 atoms): 677 to 891 s each on 4 vCPUs (AMD EPYC, Intel Xeon).", "r²SCAN+rVV10 relaxation in VASP, 6 runs (98 to 102 atoms): 1,171 to 3,201 s each on 16 vCPUs (AMD EPYC, Intel Xeon).", "r²SCAN response to a field in VASP, 3 runs (98 to 102 atoms): 1,484 to 3,134 s each on 16 vCPUs (AMD EPYC).", "r²SCAN+rVV10 force constants in VASP, 3 runs (98 to 102 atoms): 444 to 1,125 s each on 16 vCPUs (AMD EPYC, Intel Xeon).", "r²SCAN+rVV10 elastic constants in VASP, 6 runs (98 to 102 atoms): 730 to 1,193 s each on 16 vCPUs (AMD EPYC, Intel Xeon).", "HSE06 levels in VASP, 4 runs (98 to 102 atoms): 212 to 231 s each on 16 vCPUs (AMD EPYC, Intel Xeon).", "r²SCAN optical spectrum in VASP, 4 runs (98 to 102 atoms): 521 to 1,200 s each on 16 vCPUs (AMD EPYC, Intel Xeon).", "r²SCAN response to a field in VASP, with no result: 111 s on 16 vCPUs (AMD EPYC)."]}